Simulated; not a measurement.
{"formula": "Ba2PrRuO6", "space_group": "C2/m", "property": "band gap", "method": {"name": "HSE06, without phonons or spin–orbit coupling", "program": "our DFT code", "known_error": "In our one test on a magnet of a 4d or 5d metal HSE06's gap was about 2 eV wider than the measured one, and in 44 magnetic insulators of 3d metals it missed by 0.7 eV on average."}, "notes": ["Whether the gap is direct is judged in the zone of the magnetic cell, which is twice as large as the crystal's primitive cell and folds its bands.", "Real 4f levels can lie within the gap, and absorb light below it.", "The remaining notes are on the crystal's structure and ground state.", "Pr is calculated as trivalent, with its 4f electrons held in the core, so their moment and levels are left out. Its PAW file is pslibrary's, regenerated with an added f projector that was set by agreement with VASP.", "Pr's filled 4f level can really lie above the anions' bands, and narrow the gap greatly. Pr₂O₃'s measured optical gap is 3.9 eV (quoted by Boust et al., arXiv:2110.00400), while in our test HSE06 gave 5.3 with Pr's 4f shell frozen.", "r²SCAN can choose the wrong magnetic order, or give one to a crystal that really has none."], "caution": "The crystal's structure or ground state is in some doubt; see the notes after the results.", "structure": {"cell": {"a": 10.426, "b": 6.018, "c": 6.074, "beta": 125.27}, "sites": [["Ba", "4i", 0.2482, 0, 0.7453], ["Pr", "2a", 0, 0, 0], ["Ru", "2d", 0, 0.5, 0.5], ["O", "4i", 0.273, 0, 0.2243], ["O", "8j", 0.0258, 0.2707, 0.2998]], "relaxed_in": "r²SCAN", "starting_structure": "a calculated one from the Materials Project"}, "values": {"band_gap_eV": 2.35, "gap_type": "indirect", "least_direct_gap_eV": 2.46}, "ground_state": {"method": "r²SCAN", "program": "our DFT code", "energy_above_hull_meV_per_atom": 0, "band_gap_eV": 1.08, "magnetic_order_without_4f_moments": "antiferromagnetic"}, "notes_on_the_results": {"notes": ["The remaining notes are on the crystal's structure and ground state.", "The crystal's relaxation began in space group P2_1/c with 20 atoms in the primitive cell, and ended within 0.03 Å of the higher symmetry of space group C2/m.", "The ground state leaves out spin–orbit coupling, which is strong on Ru, and can change or remove the moments, and with them the order and any gap."]}, "run_times": {"this_property": ["Our DFT code, HSE06 single point with band energies (20 atoms, 24 k-points, bands at 6 k-points, spin-polarised): 6.7 min on 16 vCPUs (AMD EPYC)."]}}